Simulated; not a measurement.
{"material": "amorphous SiO₂/largely crystalline HfO₂ with an oxide layer of 50% Ce and 50% Gd", "family": "dipole layers between amorphous silica and largely crystalline hafnia", "design": {"dopant": "Ce", "codopant": "Gd", "share": 50}, "added_cations_1e14_per_cm2": {"Ce": 3.63, "Gd": 3.63}, "method": "Learned potentials made this structure. NEP89 quenched the two films, and PET-MAD relaxed them, and then, with every mass set to 25 u, melted the middle of the stack at 5000 K, held it at 3200 K for 4.5 ps, cooled it to 1400 K in 9 ps and then to 100 K, and relaxed it. r²SCAN in VASP at 420 eV (PAW, Γ point, dipole correction) then relaxed it for up to 12 steps, towards 0.12 eV/Å. Atoms tagged 0 stayed where the potentials put them, and those tagged 2 moved as one body. A threshold shift is the vacuum step of a blank, which is the same stack with a layer of HfO₂, less this stack's. The learned potential is poor for open 4f shells, so it melted Y in place of Gd, and only the DFT relaxation tells the two apart. There Gd is trivalent, with its 4f electrons held in the core, so their levels are left out of the gap. Our DFT code has no PAW file of Eu, Gd or Yb with 4f in the core, so VASP calculated these cells. The undoped ones are our DFT code's.", "check_against_measurements": "This method missed its check: for six elements, differences between mean shifts were 0.32 V off, where 0.25 was allowed and predicting no change gives 0.44. That supports a large change's direction, and not its size. The other quantities are unchecked. No measured shift was compared for Ce. Measured with Gd alone, in other stacks: about −0.35 V from a cap of unknown dose, though +0.11 V without the gate's silicon overlayer (Caraveo-Frescas et al., Applied Physics Letters, 2012).", "limits": "There is no silicon channel, gate metal or fixed charge, and the layer was put at the interface by hand. The potentials have no explicit long-range electrostatics. PET-MAD's energies favour large dipoles more than r²SCAN's do, so it probably exaggerates differences between layers. The slab's free faces can set its gap. The melt's height is fixed by an assumed volume for each oxide, which the added thickness mostly repeats.", "note": "This is one small glass. Its step scatters from glass to glass by 0.6 to 1.2 V, depending on the layer, so only the mean of many is a prediction. A state's shares are of its weight inside VASP's PAW spheres, and another division would give other shares.", "zero_of_the_shifts": "The blank only adds HfO₂ to HfO₂, which should shift nothing, yet its vacuum step lies 0.26 ± 0.05 V from that of the stack with no layer, for an unknown cause. So the zero of these shifts is unsure by about that much, and those from the blank were mostly more negative than the measured ones.", "threshold_shift_of_all_cells_V": {"mean": -0.372, "standard_error": 0.061, "cells": 125, "mean_from_the_stack_with_no_layer": -0.116}, "r2SCAN": {"vacuum_step_hafnia_less_silica_eV": -1.159, "slab_gap_eV": 1.649, "highest_filled_state_shares": {"O": 0.91, "Si": 0.0, "Hf": 0.04, "Ce": 0.04, "Gd": 0.01}, "lowest_empty_state_shares": {"O": 0.01, "Si": 0.0, "Hf": 0.0, "Ce": 0.99, "Gd": 0.0}, "threshold_shift_V": -0.518, "largest_force_left_eV_per_angstrom": 0.26, "dopants": {"Ce": {"effective_coordination_number": 4.46, "oxygen_bond_angstrom": 2.196, "share_of_its_oxygens_on_Si": 0.41, "share_of_its_oxygens_on_Hf": 0.29}, "Gd": {"effective_coordination_number": 5.55, "oxygen_bond_angstrom": 2.304, "share_of_its_oxygens_on_Si": 0.29, "share_of_its_oxygens_on_Hf": 0.52}}, "Si_O_Si_bridges": 42, "oxygens_on_one_Si": 12, "O_O_bonds": 0}, "structure_from_the_learned_potentials": {"cell_angstrom": [10.5, 10.5, 29.0], "elements": "O O O O Si O O Si Si Si O O Si O O O O Si Si O O O O O Si Si O Si O O O O O Si Si Si O Si Si Si Si O O O O O O Si O O O O O O O O O O Si Si Si O O Si O O Si O O O Si O O O Hf O O Hf O O O Hf O O Hf O Hf Hf O O O O Hf Hf Hf O O O Hf Hf O O O O O O O Hf Hf Hf Hf O O Hf Hf O O O O Hf O O Hf Hf O Hf O Hf O O O Hf O O O O O O Hf O O O O O O Ce O O O O O Gd Gd O O Gd Ce Ce O O Ce O O O O Gd", "tags": "0100101111100111011011101001101010000000011100100110101000010000011011102121121212222122211211122112222222111111122211111211211212121212222212111111111111111111111111", "positions_angstrom": [[6.782, 2.084, 7.345], [9.012, 8.375, 10.613], [2.41, 1.189, 8.143], [6.141, 0.869, 5.106], [1.311, 6.568, 11.891], [6.708, 7.78, 6.374], [3.293, 8.479, 14.308], [10.345, 0.641, 11.364], [10.271, 5.12, 9.65], [4.802, 8.817, 14.849], [7.256, 5.966, 16.768], [4.824, 8.987, 5.227], [7.979, 6.825, 6.792], [8.175, 8.335, 13.208], [4.578, 5.912, 10.006], [0.997, 5.832, 10.453], [10.348, 5.186, 8.027], [2.419, 0.415, 9.542], [8.26, 7.271, 9.702], [9.706, 1.882, 7.748], [1.294, 0.785, 10.646], [6.07, 1.374, 9.623], [8.89, 5.837, 10.071], [5.014, 4.557, 7.543], [4.793, 2.086, 10.366], [10.426, 5.354, 6.412], [1.465, 5.712, 5.96], [9.53, 3.458, 11.872], [2.21, 9.361, 9.133], [2.702, 5.34, 8.238], [10.082, 3.641, 10.326], [10.083, 3.88, 5.856], [10.126, 1.946, 12.295], [9.359, 0.531, 8.582], [7.016, 2.098, 5.733], [4.957, 0.007, 5.834], [5.346, 5.989, 5.284], [6.513, 0.741, 8.202], [1.21, 9.049, 7.866], [5.143, 7.518, 5.894], [9.977, 2.309, 6.202], [6.726, 7.186, 10.129], [10.229, 9.832, 12.294], [7.941, 3.594, 12.036], [9.336, 6.486, 5.917], [7.905, 10.429, 8.221], [3.785, 0.721, 10.325], [2.366, 6.455, 7.111], [0.948, 1.643, 5.867], [4.766, 9.235, 16.416], [4.104, 3.374, 9.591], [7.331, 5.355, 6.981], [10.401, 7.147, 12.547], [8.602, 1.874, 5.393], [5.774, 7.505, 14.975], [1.222, 7.476, 7.656], [6.362, 3.542, 5.332], [3.753, 7.246, 6.757], [2.174, 0.802, 6.547], [5.573, 6.588, 11.125], [5.979, 4.816, 6.262], [10.334, 9.829, 8.141], [5.356, 10.391, 7.431], [4.13, 4.898, 8.859], [1.809, 9.721, 6.518], [1.996, 5.631, 13.019], [7.029, 4.456, 13.12], [3.577, 0.885, 5.726], [9.289, 0.772, 10.163], [6.082, 5.453, 12.194], [9.414, 8.4, 12.199], [8.545, 7.534, 8.112], [7.73, 5.796, 22.068], [9.038, 1.068, 15.81], [2.478, 6.915, 22.364], [4.688, 6.005, 17.429], [9.807, 7.517, 15.329], [9.48, 1.663, 22.366], [2.768, 4.306, 19.245], [7.728, 8.322, 21.876], [7.567, 8.66, 16.465], [4.228, 4.331, 23.464], [4.22, 3.074, 21.881], [5.979, 8.287, 23.827], [2.478, 1.666, 22.366], [7.603, 3.09, 17.67], [5.98, 6.913, 22.359], [4.228, 9.58, 23.462], [2.481, 5.481, 23.894], [0.621, 5.805, 18.832], [9.467, 1.882, 20.227], [0.725, 8.321, 21.878], [8.136, 8.698, 19.848], [5.988, 4.43, 17.496], [5.944, 7.68, 17.326], [5.982, 5.479, 23.888], [0.726, 3.072, 21.883], [6.026, 4.267, 19.431], [4.226, 2.637, 19.574], [5.98, 1.664, 22.364], [9.479, 3.036, 23.836], [2.476, 8.288, 23.834], [5.978, 0.228, 23.891], [2.48, 0.23, 23.892], [4.228, 0.549, 22.072], [7.728, 3.071, 21.88], [9.654, 4.94, 16.591], [0.759, 8.086, 19.589], [9.04, 6.057, 18.24], [0.762, 3.978, 19.758], [4.392, 9.576, 20.05], [2.39, 6.987, 20.26], [0.682, 0.036, 17.61], [0.728, 9.577, 23.463], [7.729, 9.576, 23.461], [9.48, 0.226, 23.893], [4.34, 8.188, 18.688], [3.409, 3.407, 14.492], [9.101, 4.503, 19.614], [7.739, 2.983, 19.722], [9.853, 9.785, 19.949], [7.729, 0.547, 22.074], [2.794, 6.25, 18.277], [7.841, 7.219, 14.854], [9.478, 8.285, 23.83], [0.655, 0.788, 19.437], [1.794, 7.914, 17.74], [7.73, 4.33, 23.461], [6.35, 9.592, 19.939], [9.478, 5.479, 23.89], [7.192, 7.163, 18.943], [0.729, 4.328, 23.467], [9.454, 7.121, 20.352], [5.978, 3.039, 23.832], [2.298, 1.949, 20.279], [0.729, 0.545, 22.073], [0.731, 5.794, 22.074], [2.478, 3.038, 23.838], [9.481, 6.913, 22.361], [4.22, 8.324, 21.878], [0.631, 2.686, 18.3], [4.228, 5.798, 22.073], [6.024, 1.882, 20.296], [4.102, 0.678, 18.897], [2.117, 7.941, 11.598], [3.43, 9.354, 12.344], [5.194, 10.065, 13.859], [9.583, 8.042, 18.154], [10.349, 4.326, 12.925], [2.782, 1.174, 13.065], [4.533, 3.062, 17.576], [0.6, 5.739, 14.921], [2.864, 9.886, 17.382], [0.772, 3.291, 15.072], [5.02, 2.412, 11.9], [9.626, 9.434, 16.436], [9.059, 2.995, 15.843], [1.942, 3.092, 13.08], [4.886, 7.864, 11.818], [2.092, 9.738, 19.761], [2.406, 3.088, 16.566], [2.124, 5.313, 16.535], [2.955, 1.198, 16.122], [8.01, 5.414, 14.012], [6.459, 3.394, 14.223], [4.858, 1.817, 13.973]]}, "structure_after_r2SCAN": {"cell_angstrom": [10.5, 10.5, 29.0], "elements": "O O O O Si O O Si Si Si O O Si O O O O Si Si O O O O O Si Si O Si O O O O O Si Si Si O Si Si Si Si O O O O O O Si O O O O O O O O O O Si Si Si O O Si O O Si O O O Si O O O Hf O O Hf O O O Hf O O Hf O Hf Hf O O O O Hf Hf Hf O O O Hf Hf O O O O O O O Hf Hf Hf Hf O O Hf Hf O O O O Hf O O Hf Hf O Hf O Hf O O O Hf O O O O O O Hf O O O O O O Ce O O O O O Gd Gd O O Gd Ce Ce O O Ce O O O O Gd", "tags": "0100101111100111011011101001101010000000011100100110101000010000011011102121121212222122211211122112222222111111122211111211211212121212222212111111111111111111111111", "positions_angstrom": [[6.782, 2.084, 7.345], [9.072, 8.498, 10.512], [2.41, 1.189, 8.143], [6.141, 0.869, 5.106], [1.414, 6.828, 11.705], [6.708, 7.78, 6.374], [3.606, 8.834, 14.482], [10.385, 0.796, 11.332], [10.329, 5.282, 9.644], [5.212, 9.099, 14.738], [7.731, 6.369, 16.609], [4.824, 8.987, 5.227], [7.979, 6.825, 6.792], [8.254, 8.526, 13.071], [4.607, 5.941, 9.973], [1.05, 6.169, 10.252], [10.348, 5.186, 8.027], [2.429, 0.433, 9.541], [8.278, 7.347, 9.701], [9.706, 1.882, 7.748], [1.328, 0.933, 10.607], [6.072, 1.383, 9.618], [8.916, 5.917, 10.095], [5.014, 4.557, 7.543], [4.813, 2.112, 10.364], [10.426, 5.354, 6.412], [1.465, 5.712, 5.96], [9.641, 3.629, 11.957], [2.198, 9.383, 9.139], [2.702, 5.34, 8.238], [10.31, 3.865, 10.468], [10.083, 3.88, 5.856], [10.192, 2.087, 12.282], [9.359, 0.531, 8.582], [7.016, 2.098, 5.733], [4.957, 0.007, 5.834], [5.346, 5.989, 5.284], [6.513, 0.741, 8.202], [1.21, 9.049, 7.866], [5.143, 7.518, 5.894], [9.977, 2.309, 6.202], [6.739, 7.29, 10.108], [10.312, 9.976, 12.242], [8.044, 3.749, 12.076], [9.336, 6.486, 5.917], [7.905, 10.429, 8.221], [3.803, 0.745, 10.319], [2.366, 6.455, 7.111], [0.948, 1.643, 5.867], [5.395, 9.737, 16.221], [4.085, 3.381, 9.589], [7.331, 5.355, 6.981], [10.486, 7.29, 12.401], [8.602, 1.874, 5.393], [6.128, 7.764, 14.915], [1.222, 7.476, 7.656], [6.362, 3.542, 5.332], [3.753, 7.246, 6.757], [2.174, 0.802, 6.547], [5.582, 6.674, 11.083], [5.979, 4.816, 6.262], [10.334, 9.829, 8.141], [5.356, 10.391, 7.431], [4.13, 4.898, 8.859], [1.809, 9.721, 6.518], [2.112, 5.772, 12.713], [7.144, 4.705, 13.106], [3.577, 0.885, 5.726], [9.308, 0.873, 10.148], [6.124, 5.555, 12.145], [9.5, 8.557, 12.088], [8.545, 7.534, 8.112], [8.217, 6.277, 21.74], [9.414, 1.496, 15.485], [2.965, 7.396, 22.037], [5.171, 6.42, 17.266], [10.195, 7.925, 15.049], [9.967, 2.145, 22.038], [3.219, 4.747, 18.996], [8.214, 8.804, 21.548], [8.006, 9.026, 16.265], [4.715, 4.813, 23.137], [4.707, 3.556, 21.554], [6.465, 8.769, 23.5], [2.964, 2.148, 22.038], [8.065, 3.507, 17.358], [6.467, 7.395, 22.032], [4.714, 10.062, 23.135], [2.968, 5.962, 23.567], [1.074, 6.22, 18.537], [9.955, 2.347, 19.917], [1.212, 8.803, 21.551], [8.628, 9.156, 19.531], [6.436, 4.819, 17.163], [6.39, 8.113, 17.206], [6.468, 5.961, 23.56], [1.213, 3.554, 21.556], [6.503, 4.66, 19.098], [4.71, 3.09, 19.289], [6.466, 2.145, 22.037], [9.966, 3.518, 23.508], [2.963, 8.77, 23.506], [6.465, 0.709, 23.563], [2.966, 0.711, 23.564], [4.715, 1.03, 21.745], [8.215, 3.553, 21.553], [10.102, 5.383, 16.307], [1.235, 8.538, 19.278], [9.505, 6.49, 18.004], [1.21, 4.435, 19.495], [4.86, 10.078, 19.74], [2.846, 7.431, 19.959], [1.178, 0.533, 17.289], [1.215, 10.058, 23.135], [8.216, 10.058, 23.134], [9.966, 0.708, 23.565], [4.742, 8.655, 18.424], [3.667, 3.72, 14.198], [9.556, 4.933, 19.328], [8.207, 3.416, 19.399], [10.343, 10.243, 19.622], [8.216, 1.028, 21.746], [3.257, 6.651, 18.022], [8.211, 7.494, 14.78], [9.964, 8.766, 23.503], [1.149, 1.232, 19.138], [2.227, 8.291, 17.441], [8.217, 4.811, 23.133], [6.817, 10.002, 19.526], [9.964, 5.96, 23.562], [7.676, 7.571, 18.754], [1.216, 4.81, 23.14], [9.949, 7.579, 20.044], [6.464, 3.521, 23.505], [2.792, 2.381, 19.981], [1.216, 1.027, 21.745], [1.217, 6.275, 21.746], [2.964, 3.52, 23.51], [9.967, 7.394, 22.033], [4.707, 8.805, 21.551], [1.134, 3.134, 18.052], [4.714, 6.279, 21.746], [6.509, 2.311, 19.987], [4.565, 1.156, 18.586], [2.182, 8.24, 11.609], [3.613, 9.594, 12.373], [5.499, 10.228, 13.586], [10.045, 8.476, 17.871], [10.387, 4.413, 13.131], [2.885, 1.262, 13.032], [4.948, 3.511, 17.294], [1.094, 6.187, 14.799], [3.335, 10.246, 17.032], [1.193, 3.496, 14.964], [5.06, 2.481, 11.878], [10.05, 9.878, 16.124], [9.43, 3.45, 15.433], [2.156, 3.275, 12.948], [4.884, 7.927, 11.797], [2.57, 10.179, 19.427], [2.829, 3.423, 16.393], [2.645, 5.656, 16.303], [3.652, 1.578, 15.772], [8.147, 5.704, 13.895], [6.6, 3.726, 14.304], [5.099, 1.983, 14.031]]}, "run_times": ["melt and quench of 2 cells with the learned potential PET-MAD, 64 runs (166 atoms): 2,301 to 6,951 s each on 4 vCPUs (AMD EPYC, Intel Xeon).", "r²SCAN relaxation in VASP, 128 runs (166 atoms): 1,410 to 22,341 s each on 16 vCPUs (AMD EPYC, Intel Xeon).", "HSE06 single point in VASP, 4 runs (166 atoms): 1,555 to 2,785 s each on 16 vCPUs (AMD EPYC, Intel Xeon)."]}